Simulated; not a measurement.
{"material": "amorphous SiO₂/largely crystalline HfO₂ with an oxide layer of 50% Tb and 50% W", "family": "dipole layers between amorphous silica and largely crystalline hafnia", "design": {"dopant": "W", "codopant": "Tb", "share": 50}, "added_cations_1e14_per_cm2": {"Tb": 3.63, "W": 3.63}, "method": "Learned potentials made this structure. NEP89 quenched the two films, and PET-MAD relaxed them, and then, with every mass set to 25 u, melted the middle of the stack at 5000 K, held it at 3200 K for 4.5 ps, cooled it to 1400 K in 9 ps and then to 100 K, and relaxed it. r²SCAN in our DFT code at 500 eV (PAW, Γ point, dipole correction) then relaxed it for up to 12 steps, towards 0.12 eV/Å. Atoms tagged 0 stayed where the potentials put them, and those tagged 2 moved as one body. The undoped stacks' and crystalline oxides' values were calculated beforehand in our DFT code, with the same PAW files. A threshold shift is the vacuum step of a blank, which is the same stack with a layer of HfO₂, less this stack's. The learned potential is poor for open 4f shells, so it melted Y in place of Tb, and only the DFT relaxation tells the two apart. There Tb is trivalent, with its 4f electrons held in the core, so their levels are left out of the gap.", "check_against_measurements": "This method missed its check: for six elements, differences between mean shifts were 0.32 V off, where 0.25 was allowed and predicting no change gives 0.44. That supports a large change's direction, and not its size. The other quantities are unchecked. No measured shift was compared for Tb. No measured shift was compared for W.", "limits": "There is no silicon channel, gate metal or fixed charge, and the layer was put at the interface by hand. The potentials have no explicit long-range electrostatics. PET-MAD's energies favour large dipoles more than r²SCAN's do, so it probably exaggerates differences between layers. The slab's free faces can set its gap. The melt's height is fixed by an assumed volume for each oxide, which the added thickness mostly repeats.", "note": "This is one small glass. Its step scatters from glass to glass by 0.6 to 1.2 V, depending on the layer, so only the mean of many is a prediction. A state's shares are as our DFT code divides it among the atoms, and another division would give other shares.", "caution": "Some of these results are doubtful; see the notes after them.", "zero_of_the_shifts": "The blank only adds HfO₂ to HfO₂, which should shift nothing, yet its vacuum step lies 0.26 ± 0.05 V from that of the stack with no layer, for an unknown cause. So the zero of these shifts is unsure by about that much, and those from the blank were mostly more negative than the measured ones. This layer's mean shift is negative from the blank and positive from the stack with no layer, so the calculation doesn't show which way it moves a threshold.", "threshold_shift_of_all_cells_V": {"mean": -0.208, "standard_error": 0.063, "cells": 125, "mean_from_the_stack_with_no_layer": 0.048}, "r2SCAN": {"vacuum_step_hafnia_less_silica_eV": -1.345, "slab_gap_eV": 3.255, "highest_filled_state_shares": {"O": 0.93, "Si": 0.07, "Hf": 0.0, "W": 0.0, "Tb": 0.0}, "lowest_empty_state_shares": {"O": 0.38, "Si": 0.02, "Hf": 0.01, "W": 0.57, "Tb": 0.02}, "threshold_shift_V": -0.345, "largest_force_left_eV_per_angstrom": 0.11, "dopants": {"Tb": {"effective_coordination_number": 5.28, "oxygen_bond_angstrom": 2.251, "share_of_its_oxygens_on_Si": 0.2, "share_of_its_oxygens_on_Hf": 0.65}, "W": {"effective_coordination_number": 4.48, "oxygen_bond_angstrom": 1.833, "share_of_its_oxygens_on_Si": 0.16, "share_of_its_oxygens_on_Hf": 0.53}}, "Si_O_Si_bridges": 43, "oxygens_on_one_Si": 9, "O_O_bonds": 0}, "structure_from_the_learned_potentials": {"cell_angstrom": [10.5, 10.5, 30.0], "elements": "O O O O O O O O O Si O O Si Si O Si Si Si O O O O O O O Si O O O O O Si O O O O O O O O O O Si Si Si O Si O O O Si O O O Si Si O O Si Si Si O Si O Si Si O O Si O Si Si O Hf O O O O O O O Hf Hf O O O Hf Hf O Hf O O O Hf Hf O Hf O O O Hf O O O O O O Hf O O O O Hf O O Hf O Hf Hf O O O O Hf O Hf O O O O O Hf O Hf Hf O Hf Hf O Hf O Hf O O O W O O O Tb W Tb W Tb O O O O O O O O O O W O Tb O O O", "tags": "10010001001010111010110111011000110111100011001000000010111011111011000022212112122111212112221111111212121121222111112212211211122222122122212211111111111111111111111111", "positions_angstrom": [[1.071, 1.302, 10.347], [7.977, 2.748, 6.826], [0.426, 9.484, 7.408], [1.376, 9.774, 14.937], [2.584, 2.646, 5.698], [4.185, 0.449, 6.16], [9.515, 9.741, 5.222], [1.362, 5.637, 9.664], [2.039, 4.202, 7.725], [7.746, 1.691, 8.021], [9.287, 9.018, 12.367], [6.371, 1.012, 7.565], [2.056, 0.728, 9.358], [0.568, 9.525, 5.782], [6.002, 4.69, 12.9], [5.319, 5.094, 9.587], [0.025, 5.964, 10.558], [9.56, 9.828, 8.196], [5.475, 0.524, 10.129], [1.297, 8.131, 5.284], [8.982, 6.107, 9.922], [3.105, 10.054, 9.599], [8.597, 4.931, 5.584], [7.393, 8.449, 10.617], [7.438, 2.186, 9.536], [2.723, 2.82, 13.909], [0.085, 3.268, 6.196], [0.344, 7.444, 13.755], [5.957, 6.289, 10.428], [8.351, 9.051, 7.44], [9.152, 0.88, 8.026], [5.559, 10.349, 6.818], [3.764, 3.235, 12.746], [0.443, 7.458, 11.076], [2.138, 6.81, 7.46], [1.313, 9.584, 12.368], [9.581, 9.496, 9.763], [3.599, 9.256, 13.432], [10.42, 4.985, 11.8], [9.245, 4.48, 8.168], [2.243, 1.184, 7.851], [7.773, 6.522, 7.536], [0.267, 8.351, 12.375], [6.085, 7.697, 11.118], [9.147, 3.828, 6.66], [1.614, 5.299, 5.402], [5.186, 3.552, 12.103], [8.038, 7.598, 5.199], [1.598, 0.23, 5.449], [6.657, 4.666, 8.795], [1.607, 3.85, 6.206], [4.051, 5.562, 8.718], [10.165, 6.702, 6.564], [6.602, 9.758, 5.678], [6.718, 1.371, 10.743], [1.216, 6.734, 6.125], [2.519, 1.203, 13.699], [1.347, 3.589, 14.018], [4.69, 9.733, 9.566], [2.69, 1.112, 6.281], [6.686, 5.958, 13.641], [6.117, 7.354, 12.721], [8.55, 9.494, 11.021], [4.807, 8.553, 10.659], [2.237, 10.133, 13.566], [8.066, 5.465, 8.716], [4.819, 3.943, 10.571], [7.849, 0.396, 11.344], [8.619, 6.443, 6.163], [5.19, 9.317, 8.049], [2.451, 5.576, 8.473], [8.099, 9.102, 5.829], [5.578, 3.897, 22.984], [4.108, 7.398, 24.371], [2.812, 2.151, 24.746], [4.301, 5.484, 20.511], [5.255, 9.147, 24.797], [6.978, 5.699, 21.162], [10.005, 4.106, 17.936], [8.107, 3.899, 22.794], [10.22, 6.393, 16.4], [6.694, 5.647, 23.275], [1.444, 2.15, 23.271], [2.342, 3.89, 18.839], [9.197, 5.481, 19.974], [6.662, 3.866, 19.287], [1.445, 9.149, 23.269], [10.474, 8.283, 15.62], [0.006, 2.147, 24.798], [3.057, 0.399, 20.625], [6.985, 9.228, 21.104], [2.813, 9.152, 24.744], [2.811, 5.654, 24.745], [4.108, 0.397, 24.374], [8.092, 3.865, 20.718], [4.522, 0.312, 19.158], [2.917, 3.953, 20.723], [4.199, 9.101, 20.953], [9.348, 2.346, 20.347], [5.988, 9.215, 17.372], [5.653, 9.14, 19.514], [2.858, 7.399, 22.787], [1.696, 9.209, 21.109], [5.253, 5.647, 24.797], [9.713, 0.135, 19.057], [8.062, 5.65, 24.75], [6.95, 2.064, 21.16], [5.678, 2.008, 19.389], [0.328, 3.9, 22.985], [7.113, 0.463, 19.081], [0.329, 7.4, 22.984], [0.006, 9.149, 24.797], [9.359, 7.399, 24.377], [6.912, 7.463, 19.26], [1.831, 0.193, 18.931], [5.778, 5.758, 19.126], [4.213, 2.291, 20.707], [0.495, 9.012, 19.432], [4.107, 3.897, 24.375], [8.108, 0.399, 22.792], [9.512, 9.026, 20.915], [8.064, 2.151, 24.752], [8.109, 7.398, 22.792], [1.762, 0.253, 16.774], [1.814, 5.625, 21.23], [6.695, 2.149, 23.277], [4.47, 5.214, 17.655], [4.762, 2.713, 17.765], [1.043, 8.839, 17.266], [2.858, 0.4, 22.788], [5.58, 0.399, 22.985], [9.36, 0.398, 24.375], [0.329, 0.399, 22.981], [1.443, 5.651, 23.271], [3.108, 7.295, 20.713], [5.254, 2.148, 24.801], [6.696, 9.149, 23.274], [8.442, 0.403, 20.657], [5.582, 7.398, 22.983], [9.358, 3.898, 24.378], [8.063, 9.152, 24.749], [8.335, 7.373, 20.644], [2.855, 3.899, 22.79], [0.005, 5.649, 24.799], [1.782, 7.372, 19.249], [4.387, 7.666, 14.162], [2.149, 2.219, 17.144], [8.84, 9.145, 15.886], [3.65, 3.095, 15.284], [8.537, 0.281, 17.167], [5.5, 10.244, 16.014], [10.383, 5.157, 13.833], [3.318, 3.66, 17.024], [0.563, 2.296, 18.881], [6.184, 2.277, 11.959], [8.222, 5.764, 13.906], [3.622, 7.922, 15.752], [7.698, 5.648, 17.563], [9.564, 7.554, 18.782], [6.681, 1.07, 16.09], [10.478, 1.108, 16.804], [2.258, 5.043, 16.436], [1.688, 2.136, 21.016], [5.83, 9.292, 14.575], [9.372, 5.782, 17.974], [5.726, 6.468, 14.876], [2.894, 6.824, 17.457], [3.775, 0.224, 16.164], [3.397, 6.541, 13.345], [4.425, 7.508, 18.986]]}, "structure_after_r2SCAN": {"cell_angstrom": [10.5, 10.5, 30.0], "elements": "O O O O O O O O O Si O O Si Si O Si Si Si O O O O O O O Si O O O O O Si O O O O O O O O O O Si Si Si O Si O O O Si O O O Si Si O O Si Si Si O Si O Si Si O O Si O Si Si O Hf O O O O O O O Hf Hf O O O Hf Hf O Hf O O O Hf Hf O Hf O O O Hf O O O O O O Hf O O O O Hf O O Hf O Hf Hf O O O O Hf O Hf O O O O O Hf O Hf Hf O Hf Hf O Hf O Hf O O O W O O O Tb W Tb W Tb O O O O O O O O O O W O Tb O O O", "tags": "10010001001010111010110111011000110111100011001000000010111011111011000022212112122111212112221111111212121121222111112212211211122222122122212211111111111111111111111111", "positions_angstrom": [[0.952, 1.138, 10.288], [7.977, 2.748, 6.826], [0.426, 9.484, 7.408], [1.518, 9.62, 15.235], [2.584, 2.646, 5.698], [4.185, 0.449, 6.16], [9.515, 9.741, 5.222], [1.368, 5.687, 9.669], [2.039, 4.202, 7.725], [7.746, 1.691, 8.021], [9.372, 9.06, 12.423], [6.371, 1.012, 7.565], [2.029, 0.67, 9.338], [0.568, 9.525, 5.782], [6.015, 4.664, 12.906], [5.315, 5.087, 9.613], [0.032, 5.944, 10.588], [9.56, 9.828, 8.196], [5.553, 0.487, 10.141], [1.297, 8.131, 5.284], [8.999, 6.107, 9.925], [3.155, 10.085, 9.624], [8.597, 4.931, 5.584], [7.442, 8.413, 10.752], [7.451, 2.197, 9.532], [2.849, 2.76, 14.139], [0.085, 3.268, 6.196], [0.318, 7.375, 13.932], [5.969, 6.282, 10.452], [8.351, 9.051, 7.44], [9.152, 0.88, 8.026], [5.559, 10.349, 6.818], [3.888, 3.084, 12.932], [0.448, 7.382, 11.261], [2.138, 6.81, 7.46], [1.405, 9.479, 12.652], [9.582, 9.427, 9.751], [3.733, 9.26, 13.704], [10.43, 4.866, 11.757], [9.245, 4.48, 8.168], [2.243, 1.184, 7.851], [7.773, 6.522, 7.536], [0.298, 8.303, 12.554], [6.102, 7.676, 11.18], [9.147, 3.828, 6.66], [1.614, 5.299, 5.402], [5.212, 3.504, 12.144], [8.038, 7.598, 5.199], [1.598, 0.23, 5.449], [6.657, 4.666, 8.795], [1.607, 3.85, 6.206], [4.051, 5.562, 8.718], [10.165, 6.702, 6.564], [6.602, 9.758, 5.678], [6.784, 1.352, 10.744], [1.216, 6.734, 6.125], [2.538, 1.143, 13.998], [1.526, 3.636, 14.171], [4.73, 9.724, 9.582], [2.69, 1.112, 6.281], [6.696, 5.917, 13.66], [6.118, 7.314, 12.782], [8.62, 9.469, 11.06], [4.847, 8.546, 10.681], [2.319, 10.056, 13.851], [8.066, 5.465, 8.716], [4.792, 3.956, 10.632], [7.932, 0.393, 11.334], [8.619, 6.443, 6.163], [5.19, 9.317, 8.049], [2.451, 5.576, 8.473], [8.099, 9.102, 5.829], [5.812, 3.638, 23.362], [4.343, 7.139, 24.75], [3.047, 1.892, 25.125], [4.508, 5.214, 20.833], [5.489, 8.888, 25.175], [7.202, 5.444, 21.553], [10.213, 3.887, 18.272], [8.342, 3.64, 23.172], [10.336, 6.216, 16.727], [6.929, 5.388, 23.653], [1.678, 1.892, 23.65], [2.575, 3.585, 19.209], [9.362, 5.211, 20.305], [6.827, 3.614, 19.663], [1.679, 8.89, 23.647], [10.659, 8.062, 15.91], [0.24, 1.888, 25.176], [3.246, 0.144, 20.993], [7.194, 8.977, 21.471], [3.048, 8.893, 25.122], [3.046, 5.395, 25.124], [4.342, 0.138, 24.752], [8.265, 3.612, 21.091], [4.705, 0.051, 19.541], [3.128, 3.69, 21.09], [4.407, 8.836, 21.33], [9.539, 2.107, 20.706], [6.132, 8.952, 17.714], [5.846, 8.882, 19.89], [3.092, 7.14, 23.165], [1.896, 8.975, 21.474], [5.487, 5.388, 25.175], [9.9, -0.114, 19.433], [8.297, 5.391, 25.129], [7.151, 1.805, 21.526], [5.856, 1.757, 19.728], [0.562, 3.641, 23.363], [7.293, 0.21, 19.443], [0.563, 7.141, 23.362], [0.241, 8.89, 25.175], [9.593, 7.14, 24.755], [7.1, 7.206, 19.632], [2.026, -0.051, 19.273], [5.97, 5.499, 19.423], [4.428, 2.041, 21.07], [0.688, 8.765, 19.798], [4.341, 3.638, 24.753], [8.343, 0.14, 23.17], [9.718, 8.768, 21.287], [8.299, 1.892, 25.13], [8.344, 7.139, 23.171], [1.933, 0.022, 17.11], [2.035, 5.368, 21.6], [6.93, 1.89, 23.655], [4.679, 4.997, 17.94], [4.926, 2.47, 18.102], [1.236, 8.596, 17.577], [3.092, 0.141, 23.166], [5.814, 0.14, 23.363], [9.595, 0.139, 24.754], [0.564, 0.14, 23.359], [1.678, 5.392, 23.649], [3.316, 7.023, 21.07], [5.489, 1.889, 25.18], [6.93, 8.89, 23.652], [8.631, 0.153, 21.024], [5.816, 7.139, 23.362], [9.592, 3.64, 24.756], [8.298, 8.893, 25.128], [8.533, 7.111, 21.008], [3.09, 3.64, 23.168], [0.24, 5.39, 25.177], [1.986, 7.141, 19.613], [4.407, 7.576, 14.33], [2.348, 1.984, 17.415], [9.05, 8.931, 16.226], [3.768, 3.003, 15.531], [8.718, 0.062, 17.526], [5.67, 10.0, 16.358], [10.398, 5.057, 13.797], [3.489, 3.431, 17.336], [0.76, 2.051, 19.24], [6.236, 2.261, 11.949], [8.24, 5.716, 13.891], [3.579, 7.666, 15.901], [7.864, 5.382, 17.916], [9.772, 7.286, 19.17], [6.854, 0.823, 16.425], [10.661, 0.894, 17.194], [2.376, 4.812, 16.899], [1.901, 1.872, 21.395], [5.942, 9.05, 14.903], [9.55, 5.54, 18.303], [5.751, 6.342, 14.931], [3.088, 6.643, 17.779], [3.952, -0.012, 16.508], [3.408, 6.552, 13.393], [4.616, 7.26, 19.346]]}, "notes_on_the_results": {"known_limit": "Where our DFT code holds a lanthanide's 4f shell in the core, it uses pslibrary's PAW files with an added f projector. That projector was set by agreement with VASP, so a repeat in VASP isn't wholly independent. "}, "run_times": ["melt and quench of 2 cells with the learned potential PET-MAD, 64 runs (170 atoms): 2,822 to 5,839 s each on 4 vCPUs (AMD EPYC, Intel Xeon).", "r²SCAN relaxation in our DFT code, 128 runs (170 atoms): 163 to 1,241 s each on 16 vCPUs (AMD EPYC, Intel Xeon).", "HSE06 single point in our DFT code, 3 runs (170 atoms): 606 to 1,069 s each on 16 vCPUs (AMD EPYC, Intel Xeon)."]}